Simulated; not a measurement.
{"formula": "ScUBr6", "space_group": "C2/m", "property": "refractive index and optical absorption", "method": {"name": "r²SCAN+rVV10 by independent particles, moved to HSE06's gap, without excitons, local fields, phonons or spin–orbit coupling", "program": "dft", "known_error": "We have no test on magnets, and in our tests on 54 other crystals with direct gaps over 1.2 eV, it missed the refractive index measured below the gap by 3% on average."}, "notes": ["Spin–orbit coupling, which is left out, splits a partly filled f shell, and may change the gap and this spectrum markedly.", "The onsets share the error of HSE06's gap. We have no test on such magnets, and in our tests on four magnetic dioxides of actinides HSE06 missed the measured gap by 0.3 eV on average.", "The remaining notes are on the crystal's structure and ground state.", "A partly filled 5f shell has several states in r²SCAN, and a calculation can end in one that is up to 0.1 eV per atom above the lowest, with another gap and another ranking of the magnetic orders.", "The ground state's moments on uranium are the spins alone, without the orbital moments that spin–orbit coupling brings. The real moments on uranium, and their order, may be quite different, or they may vanish.", "r²SCAN puts the filled 5f levels of uranium too high and the empty ones too low, so the real gap may be much wider than r²SCAN's, as it was by 1.5 to 2 eV in our tests of three dioxides.", "With spin–orbit coupling a gap in r²SCAN+rVV10 is usually too narrow, so it needn't be nearer the real one than the gap without.", "r²SCAN+rVV10 can choose the wrong magnetic order, or give one to a crystal that really has none."], "caution": "Some of these results are doubtful; see the notes after them.", "structure": {"cell": {"a": 6.879, "b": 11.595, "c": 6.838, "beta": 107.22}, "sites": [["Sc", "2a", 0, 0, 0], ["U", "2d", 0, 0.5, 0.5], ["Br", "4i", 0.2472, 0, 0.7683], ["Br", "8j", 0.2234, 0.1631, 0.2349]], "relaxed_in": "r²SCAN+rVV10", "starting_structure": "a calculated one from the Alexandria database"}, "values": {"refractive_index_at_long_wavelengths": 2.02, "electronic_permittivity": 4.07, "refractive_index_at_589_nm": 2.31, "refractive_index_at_589_nm_by_polarisation": {"at 56° from a": 2.23, "at 30° from b": 2.02, "at 33° from c": 2.7}, "birefringence_at_long_wavelengths": 0.172, "birefringence_at_589_nm": 0.681, "abbe_number": null, "onset_of_direct_absorption_at_1_per_μm_eV": 1.94, "onset_above_band_gap_eV": 0.01, "onset_of_direct_absorption_at_10_per_μm_eV": 2.06, "direct_absorption_at_589_nm_per_μm": 14, "efficiency_of_an_ideal_solar_cell_0.5_μm_thick_by_direct_absorption_percent": 18.2}, "ground_state": {"method": "r²SCAN+rVV10", "program": "dft", "energy_above_hull_meV_per_atom": 82, "magnetic_order": "antiferromagnetic", "kind_of_order_is_decided_in_this_method": false}, "notes_on_the_results": {"notes": ["Every transition is moved up by 1.24 eV, which makes the least direct gap 1.94 eV, as in HSE06. That is also its band gap, to within 0.02 eV.", "The transition across r²SCAN+rVV10's least direct gap is weak: its Kane energy 2|p|²/m is 0.09 eV, as a mean over polarisations. That is summed over the 3 transitions within about 0.03 eV of the lowest. No transition at that point up to 3.0 eV higher has a mean Kane energy of 1 eV.", "Some polarisation reaches 1 per μm at 1.94 eV, and at 2.04 eV all of them do, a spread of 0.10 eV. The first polarisation lies at 53° from c and the last at 32° from c, 84° apart.", "Up to 9 eV, the mean ε₂, smoothed by 0.1 eV, has peaks of 2.2 at 2.2 eV, 0.85 at 3.9 eV, 4.6 at 5.4 eV and 4.3 at 7.5 eV.", "Light of 589 nm lies above the direct gap, so the index there is the real part of a complex one, which we haven't tested and which can change fast with the wavelength. The mean index doesn't rise from 656 nm to 486, where it is 2.34 and 1.66, so it has no Abbe number.", "Sunlight (AM1.5G) offers 16.4 mA/cm² above the band gap of 1.92 eV, of which a film 500 nm thick on a mirror, with no reflection at its front, absorbs 12.3. With only the radiative loss of a perfect absorber with that gap, a film's efficiency would be 18.2%. That is as uncertain as the absorption near the edge.", "The shift exceeds the gap that it corrects, so the strength of the absorption near the edge is uncertain. Where that absorption is strong, the index is uncertain too, even at long wavelengths. In a magnet one shift for all transitions is crude, and those within an ion's own shell, which colour many such crystals, are missing. Local fields would lower the index and the absorption most for light polarised perpendicular to its layers. In our tests on four layered semiconductors, that index less the one within the layers was 0.2 to 0.6 too high, so a large birefringence may be half the real one, and a small one many times too small or of the wrong sign. With uranium, spin–orbit coupling could lower the edge by anything from almost nothing to about 1.2 eV, and no value from this spectrum is corrected for that. If p, d or f levels of uranium form a band edge, spin–orbit coupling mixes them, which can brighten a weak or forbidden transition, though not one that parity forbids, and can shrink the spread between polarisations. r²SCAN+rVV10 misplaces the f levels of uranium, so the transitions from or to them are unreliable.", "The remaining notes are on the crystal's structure and ground state.", "The magnetic order is undecided, since the states that were compared may fill their orbitals differently."]}, "run_times": {"this_property": ["HSE06 single point with band energies, 2 runs (16 atoms, 18 k-points, bands at 7 k-points, spin-polarised): 4.5 to 19 min each on 32 vCPUs (AMD EPYC).", "PBEsol+U single point, with its SCF unconverged (16 atoms, 8 k-points, spin-polarised): 2.4 min on 4 vCPUs (AMD EPYC).", "PBEsol+U single point, 2 runs (16 atoms, 8 k-points, spin-polarised): 6 to 93 s each on 4 vCPUs (AMD EPYC).", "PBEsol+U search for the lowest filling of the orbitals (16 atoms, 8 k-points, spin-polarised, light settings): 2.0 min on 4 vCPUs (AMD EPYC).", "r²SCAN+rVV10 single point with independent-particle optics, 2 runs (16 atoms, 90 k-points, spin-polarised): 15 min (1 k-point for the optics, 61 empty bands) and 20 min (124 empty bands, k·p interpolation between the k-points) on 16 vCPUs.", "Together these used 22 vCPU-hours."]}}